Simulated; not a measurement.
{"title": "H• breaking the Si–Si dimer bond of (*Si)₂(*SiH)SiH, on Si(100)-(2×1), with one H on each dimer atom (strained by +2%)", "sort": "a radical's attack on a dimer bond", "process": "chemical etching, by neutral molecules or atoms in a vacuum, with no ions, light or solvent", "equation": "(*Si)₂(*SiH)SiH + H(g) → (*Si)₂SiH₂ + *SiH•", "notation": "A star marks an atom that is bound to the rest of the solid, a dot a dangling bond, and (g) one molecule or atom in the gas.", "surface": "Si(100)-(2×1), with one H on each dimer atom. The slab was stretched by 2% along both directions of its plane, and its held atoms kept their heights.", "molecules": ["H, hydrogen atom"], "series": [{"series": "A radical breaks one of a surface atom's bonds (the etchant: H; the surface: Si(100)-(2×1), with one H on each dimer atom; the site: 1; the atom's end groups: H; the atom's bonds to the solid: 3; the atom that the radical attacks: the reacting one; the strain, in %: 2; the kind of bond: one to the solid)", "what_changes": "the bond", "here": "to *SiH (a dimer bond)"}, {"series": "A radical breaks one of a surface atom's bonds (the etchant: H; the surface: Si(100)-(2×1), with one H on each dimer atom; the site: 1; the bond: to *SiH (a dimer bond); the atom's end groups: H; the atom's bonds to the solid: 3; the atom that the radical attacks: the reacting one)", "what_changes": "the strain, in %", "here": "2"}], "method": {"slab": "The slab was cut from the bulk crystal, with 7 atomic layers and an H-capped back. The lowest 2 layers and their H are held. For this record DFT relaxed all but the 32 held atoms of the slab's 80 (Si₅₆H₂₄), in a periodic cell of 11.09 by 11.09 Å at 90° (1.23 nm²) that is 25 Å high. The cell's sides and the held atoms' places were set beforehand, with our DFT code, another plane-wave PAW code.", "dft": "Plane-wave PAW DFT in VASP 6.6.1, with a cutoff of 500 eV, a 2×2 mesh of k-points shifted from Γ by 0.5 and 0.5 of a step, Gaussian smearing of 0.01 eV and a dipole correction. Each gas is one molecule in a box, at the same cutoff. The PAW datasets are VASP's H_GW and Si, whose projectors are applied in real space on slabs. Structures were converged on r²SCAN+rVV10's own forces, to 0.03 eV/Å unless a doubt says otherwise, by our optimiser, in which a learned potential only chooses the next point. Each energy is then a single point from a fresh start, with its total moment held at a whole number. Where a closed shell on a slab had orbitals that polarise easily, or a narrow gap, a start with opposed moments was tried too, and a triplet if that won, if the gap was narrow or, in r²SCAN+rVV10, if one atom had filled and empty levels close together. A molecule with a small gap was tried at other total moments. Other methods began from r²SCAN+rVV10's moments, and on a slab kept an open shell's total. The lowest state is given, and that search can miss a lower one. The values in HSE06-D3(BJ), rev-vdW-DF2 and RPBE are such single points on r²SCAN+rVV10's structures, and not those methods' own minima or saddles. RPBE has no dispersion term, so can put a state that dispersion binds, as it does a large adsorbed molecule, far too high. Short launches in RPBE start each run, seed its spins, and print the charges of r²SCAN+rVV10's orbitals, which they then hold still. Their energies and forces, of which VASP can warn, aren't used. HSE06's exact exchange is on VASP's coarser grid (PRECFOCK = Fast), which by an estimate puts about 1% of such cases off by 0.02 to 0.05 eV, or over 10% of a small value.", "search": "Paths were searched with the potential PET-MAD (PET-MAD-S 1.6, learned from r²SCAN without spin), with D3(BJ) added. From 1 choice of reacting atoms it relaxed 80 poses with the bonds half made, tried to climb from 2 of them to saddles, and drove the bonds from 10 other starts, and found 5 paths, repeats included. The lowest paths, if any, were then tried in DFT. A lower path, or another reaction altogether, may exist. Any barrier between the gas and the path's start wasn't searched for in DFT. Beside those counts, a second search from 23 new starts, with another learned potential, offered DFT no further path. Paths that begin after some other reaction were refused. The lowest product was also sought by a second search, from new starts. Products with no other broken bond were also sought from every side of the bond. The searches for paths gave DFT none of this step. In a further try DFT led the etchant to the bond along 5 open lines, which PET-MAD had helped to choose. On a line, one of the etchant's atoms was held near points 0.2 Å apart while the rest relaxed roughly, and was then let go. Saddles were sought freely from the humps of any line that ended as asked. Of 5 starts, 2 gave the step's new bonds with no other change, and 3 took the etchant to another atom or bond. The path that is given came from that try.", "clusters": "A value “on a cluster” is the slab's in HSE06-D3(BJ), plus the named method's less HSE06-D3(BJ)'s on H15Si9, which is cut from each structure around the reacting atoms, with H on its 12 cut bonds. A gas is its own cluster. Those runs are PySCF's, all-electron and scalar-relativistic (X2C), with density fitting and no counterpoise correction. The functionals are in x2c-TZVPPall with added diffuse functions, and the VV10 and rVV10 terms are evaluated on densities that were converged without them. Whatever the cluster leaves out, such as most of a molecule's binding by dispersion, stays the hybrid's. As a test of the cut, the change from r²SCAN+rVV10 to HSE06-D3(BJ) in the reaction energy differs by 0.04 eV between cluster and slab, or 3% of that value. In six steps of deposition, ωB97M-V's values on a cluster lay a mean 0.07 eV (6%) from its values on the whole slab in our DFT code, mostly binding more, and 0.19 eV (25%) for one adsorption.", "zero_point_terms": "They are harmonic, from the vibrations of 9 atoms at and around the reacting bonds, with all the others held. DFT's are from central differences of 0.03 Å, which soften the turning of an X–H, so that a free H₂'s or HF's reads up to about 200i cm⁻¹. "}, "known_errors": ["For five abstractions of H from silanes and germane by H or Br atoms in the gas, whose measured activation energies are 0.03 to 0.22 eV, r²SCAN+rVV10 and HSE06-D3(BJ) gave no barrier, and CCSD(T) on r²SCAN+rVV10's paths was 67% too low, so all missed our mark. The highest step of one atom's removal didn't predict the measured activation energies of eight whole etches of Si and SiO₂, and missed our mark. Three of those, all by halogens or their atoms, had a stage for which no path to a stable product was found, and the other five were off by 0.8 eV on average (about 80%). These checks, and any counts of repeated searches, are from calculations in our DFT code, another code. The quickest 26 of 28 steps that were searched afresh in both codes had the same sort of outcome, though in one a search found only a part of the path. Their r²SCAN+rVV10 barriers and other energies differed by a mean 0.018 eV (under 2%), and by at most 0.05 eV but for two reaction energies (0.13 and 0.28 eV), whose searches probably found different products. The other 2 weren't compared.", "In a random 44 steps with a whole barrier, a harder search from another seed moved that by a mean 0.04 eV (3%), and lowered no highest saddle by over 0.05 eV, but in two it found only a barrier 0.3 or 0.5 eV (5 or 48%) higher. Of eight with a partial or stray path, it lowered one by 1.05 eV (75% of those barriers' mean). Of 11 with no barrier, it gave a saddle in one. ", "Energies are electronic ones, extrapolated to no smearing, with no zero-point, thermal or entropy terms and no spin–orbit coupling. They hold for this slab and coverage, and the slab's size wasn't varied for this case."], "doubts": ["Semilocal DFT spreads an unpaired electron too widely, which usually lowers a radical's barriers, and can remove them.", "This is the flat monohydride, whereas a wafer that was last cleaned in HF is rougher and richer in H."], "reacting_bonds": {"mechanism_searched": "The radical binds to the reacting Si atom, and the bond parts. An attack on the bond's other atom is another step.", "site_and_mechanism": "directly", "bonds_to_form": ["Si49–H81"], "bonds_to_break": ["Si49–Si52"]}, "outcome": "No barrier was found along this path. DFT followed it to the reacted state. It starts 0.05 eV below the reactants apart, with the gas's nearest atom 2.5 Å from one of the surface's. The etchant was led in along one line, and was let go 1.9 Å from the atom at which it was aimed. From any point to a later one the energy rose by no more than 0.01 eV. A free etchant may well be drawn to another atom first.", "values": [{"quantity": "barrier from the path's start to its end", "definition": "No saddle was found, in r²SCAN+rVV10. The other methods didn't test that.", "eV": {"r²SCAN+rVV10": 0.0}}, {"quantity": "reaction energy", "definition": "The energy of the path's end less that of the reactants apart. It's negative where the step releases energy. The product is the minimum in which this path ends, and may not be the lowest.", "eV": {"r²SCAN+rVV10": -1.35, "HSE06-D3(BJ)": -1.28, "rev-vdW-DF2": -1.38, "RPBE": -1.14, "ωB97M-V on a cluster": -1.33}, "agreement": "The slab's 3 methods with dispersion agree on the sign, and span 0.10 eV, or 7% of r²SCAN+rVV10's value. RPBE, without dispersion, has the same sign as r²SCAN+rVV10.", "zero_point_term_to_add_eV": {"r²SCAN+rVV10": 0.17}}], "notes": ["A separate search over sites and conformers found no product of this equation alone that lies more than 0.05 eV below this path's."], "states": {"about": "All of these are r²SCAN+rVV10's, unless a key names another method. An atom's number is its place in the cell, and a bonded neighbour is any atom within about 1.3 times the sum of the covalent radii, which at a saddle can be a mere contact. Energies count from the surface before the step, with any arriving gas far away. Stiff vibrations are the harmonic ones above 1300 cm⁻¹, of the atoms around the reacting bonds alone. An atom's moment is that within its Voronoi cell. A slab's gap and edges are those of the whole thin slab at its k-points, surface states and underside included, so they aren't the material's own. Those points omit Γ, so they can overstate even the slab's gap, and serve only to compare states. The dipole is the whole cell's, and is positive where its positive end is on top. Bader's charges are left out where their basins were doubtful, and on a slab with covalent bonds between like atoms, where their signs can mislead. Hirshfeld's are on another scale, and are usually several times smaller. ", "in_order": [{"state": "the surface before the step", "is": "a minimum", "lengths_Å": {"Si49–Si52": 2.42}, "stiff_vibrations_per_cm": [2151, 2158], "bonded_neighbours_Å": {"Si49": "H73 1.49, Si48 2.38, Si41 2.38, Si52 2.42", "Si52": "H76 1.49, Si44 2.38, Si43 2.38, Si49 2.42"}, "hirshfeld_charges_e": {"Si49": 0.07, "Si52": 0.07}, "gap_eV": {"r²SCAN+rVV10": 1.65, "HSE06-D3(BJ)": 2.08}, "band_edges_from_the_vacuum_eV": {"r²SCAN+rVV10": {"highest_filled": -5.44, "lowest_empty": -3.79}, "HSE06-D3(BJ)": {"highest_filled": -5.67, "lowest_empty": -3.59}}, "dipole_e_Å": 0.04}, {"state": "the arriving gas", "is": "an atom of H", "bonded_neighbours_Å": {"H81": "none"}, "hirshfeld_charges_e": {"H81": 0.0}, "moments_muB": {"molecule": 1.0, "H81": 1.0}}, {"state": "the path's start", "is": "no minimum, but the outer end of the line along which the etchant was led", "energy_eV": -0.05, "lengths_Å": {"Si49–H81": 3.8, "Si49–Si52": 2.42}}, {"state": "the path's end", "is": "a minimum", "energy_eV": -1.35, "lengths_Å": {"Si49–H81": 1.5, "Si49–Si52": 3.9}, "stiff_vibrations_per_cm": [2139, 2148, 2172], "bonded_neighbours_Å": {"Si49": "H73 1.49, H81 1.50, Si41 2.37, Si48 2.37", "Si52": "H76 1.49, Si43 2.34, Si44 2.34", "H81": "Si49 1.50"}, "hirshfeld_charges_e": {"Si49": 0.12, "Si52": 0.09, "H81": -0.08}, "moments_muB": {"cell": 1.0, "Si52": 0.62}, "gap_eV": {"r²SCAN+rVV10": 1.32, "HSE06-D3(BJ)": 1.7}, "dipole_e_Å": 0.04}]}, "structures": {"about": "Positions in Å of the reacting groups and the atoms that hold them, with the vacuum along +z. The minima and saddles are r²SCAN+rVV10's. The slab is periodic in its plane, so two bonded atoms may be printed a cell apart.", "the path's start": "Si41 4.25 6.84 13.64; Si43 4.07 1.47 13.64; Si44 6.85 4.24 13.64; Si48 1.47 4.07 13.64; Si49 3.30 5.01 14.83; Si52 5.01 3.30 14.82; H73 2.95 5.37 16.23; H76 5.37 2.95 16.23; H81 1.56 6.89 17.63", "the path's end": "Si41 4.21 6.88 13.65; Si43 4.09 1.42 13.63; Si44 6.89 4.22 13.64; Si48 1.43 4.10 13.65; Si49 2.71 5.60 14.96; Si52 5.47 2.84 14.88; H73 3.40 4.92 16.09; H76 6.16 2.16 16.01; H81 1.74 6.57 15.54"}, "run_times": ["search for the step's paths with the learned potential PET-MAD and D3(BJ), 2 runs (81 atoms): 983 to 2,106 s each on 16 vCPUs (AMD EPYC).", "starts for a second search with the learned potential PET-MAD and D3(BJ), 2 runs (81 atoms): 90 to 139 s each on 8 vCPUs (AMD EPYC).", "searches for saddles and their ends with a learned potential, and not DFT, 2 runs (81 atoms): 15 to 46 s each on one shared H100.", "search for the lowest product with the learned potential PET-MAD and D3(BJ), 2 runs (81 atoms): 185 to 186 s each on 16 vCPUs (AMD EPYC).", "search for open lines to the bond with the learned potential PET-MAD and D3(BJ) (81 atoms): 292 s on 16 vCPUs (AMD EPYC).", "first guesses at the step's saddles with the learned potential PET-MAD and D3(BJ) (81 atoms): 184 s on 16 vCPUs (AMD EPYC).", "relaxations with a learned potential, and not DFT (81 atoms): 15 s on one shared H100.", "checks of the proposed structures with the learned potential PET-MAD and D3(BJ) (81 atoms): 22 s on 8 vCPUs (AMD EPYC).", "search for an intact product with the learned potential PET-MAD and D3(BJ) (81 atoms): 391 s on 16 vCPUs (AMD EPYC).", "single points of a molecule or a capped cluster in HSE06-D3(BJ), ωB97M-V, r²SCAN+rVV10, in a triple-zeta basis, in PySCF, 3 runs (1 to 24 atoms): 7 to 796 s each on 8 vCPUs (AMD EPYC, Intel Xeon)."]}